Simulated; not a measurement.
{"formula": "Nb2NiPd9", "space_group": "P4/mmm", "property": "Bader charges", "method": {"name": "r²SCAN, with Bader's analysis of the density", "program": "our DFT code", "known_error": "In our tests on over 100 crystals, our DFT code's and VASP's mean charges of an element differed by 0.01 e in the median, and by about 0.3 e at most, in perchlorates, where our DFT code's match a calculation with all the electrons."}, "notes": ["Sites are numbered by element in the order of the structure's list, and are given only where an element's atoms differ by 0.05 e or more.", "A Bader charge is not an oxidation state: in a salt it's usually smaller, and in an alloy it also counts how the atoms share the space.", "Our own script averages the atoms' charges, and gives any maximum of the density on a bond between two like atoms of a non-metal or metalloid to those atoms.", "Electrons between the atoms, as in an electride, count as an atom's unless the density has a maximum there.", "The remaining notes are on the crystal's structure and ground state.", "r²SCAN can give a metal moments that are too large, or that the real one lacks, and can choose the wrong order."], "structure": {"cell": {"a": 3.913, "c": 11.704}, "sites": [["Nb", "2g", 0, 0, 0.3224], ["Ni", "1a", 0, 0, 0], ["Pd", "1c", 0.5, 0.5, 0], ["Pd", "2e", 0, 0.5, 0.5], ["Pd", "2h", 0.5, 0.5, 0.3349], ["Pd", "4i", 0, 0.5, 0.1669]], "relaxed_in": "r²SCAN", "starting_structure": "a calculated one from the Alexandria database"}, "values": {"mean_charges_e": {"Nb": 1.53, "Ni": 0.33, "Pd": -0.38}, "charges_of_unlike_sites_e": {"Pd1": -0.23, "Pd2": -0.45, "Pd3": -0.47, "Pd4": -0.33}, "mean_basin_volumes_Å3": {"Nb": 12.6, "Ni": 12.0, "Pd": 15.8}}, "ground_state": {"method": "r²SCAN", "program": "our DFT code", "energy_above_hull_meV_per_atom": 39, "magnetic_order": "antiferromagnetic"}, "run_times": {"this_property": ["Our DFT code, r²SCAN single point with Bader charges (24 atoms, 270 k-points, spin-polarised): 97 s on 16 vCPUs (Intel Xeon)."]}}